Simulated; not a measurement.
{"material": "amorphous SiO₂/largely crystalline HfO₂ with an oxide layer of 75% Tm and 25% In", "family": "dipole layers between amorphous silica and largely crystalline hafnia", "design": {"dopant": "Tm", "codopant": "In", "share": 25}, "added_cations_1e14_per_cm2": {"In": 1.81, "Tm": 5.44}, "method": "Learned potentials made this structure. NEP89 quenched the two films, and PET-MAD relaxed them, and then, with every mass set to 25 u, melted the middle of the stack at 5000 K, held it at 3200 K for 4.5 ps, cooled it to 1400 K in 9 ps and then to 100 K, and relaxed it. r²SCAN in our DFT code at 500 eV (PAW, Γ point, dipole correction) then relaxed it for up to 12 steps, towards 0.12 eV/Å. Atoms tagged 0 stayed where the potentials put them, and those tagged 2 moved as one body. The undoped stacks' and crystalline oxides' values were calculated beforehand in our DFT code, with the same PAW files. A threshold shift is the vacuum step of a blank, which is the same stack with a layer of HfO₂, less this stack's. The learned potential is poor for open 4f shells, so it melted Lu in place of Tm, and only the DFT relaxation tells the two apart. There Tm is trivalent, with its 4f electrons held in the core, so their levels are left out of the gap.", "check_against_measurements": "This method missed its check: for six elements, differences between mean shifts were 0.32 V off, where 0.25 was allowed and predicting no change gives 0.44. That supports a large change's direction, and not its size. The other quantities are unchecked. No measured shift was compared for In. No measured shift was compared for Tm.", "limits": "There is no silicon channel, gate metal or fixed charge, and the layer was put at the interface by hand. The potentials have no explicit long-range electrostatics. PET-MAD's energies favour large dipoles more than r²SCAN's do, so it probably exaggerates differences between layers. The slab's free faces can set its gap. The melt's height is fixed by an assumed volume for each oxide, which the added thickness mostly repeats.", "note": "This is one small glass. Its step scatters from glass to glass by 0.6 to 1.2 V, depending on the layer, so only the mean of many is a prediction. A state's shares are as our DFT code divides it among the atoms, and another division would give other shares.", "caution": "Some of these results are doubtful; see the notes after them.", "zero_of_the_shifts": "The blank only adds HfO₂ to HfO₂, which should shift nothing, yet its vacuum step lies 0.26 ± 0.05 V from that of the stack with no layer, for an unknown cause. So the zero of these shifts is unsure by about that much, and those from the blank were mostly more negative than the measured ones. This layer's mean shift is negative from the blank and positive from the stack with no layer, so the calculation doesn't show which way it moves a threshold.", "threshold_shift_of_all_cells_V": {"mean": -0.171, "standard_error": 0.075, "cells": 128, "mean_from_the_stack_with_no_layer": 0.094}, "r2SCAN": {"vacuum_step_hafnia_less_silica_eV": -1.233, "slab_gap_eV": 3.818, "highest_filled_state_shares": {"O": 0.94, "Si": 0.0, "Hf": 0.05, "Tm": 0.0, "In": 0.0}, "lowest_empty_state_shares": {"O": 0.55, "Si": 0.03, "Hf": 0.11, "Tm": 0.04, "In": 0.28}, "threshold_shift_V": 0.142, "largest_force_left_eV_per_angstrom": 0.085, "dopants": {"In": {"effective_coordination_number": 4.77, "oxygen_bond_angstrom": 2.121, "share_of_its_oxygens_on_Si": 0.64, "share_of_its_oxygens_on_Hf": 0.64}, "Tm": {"effective_coordination_number": 5.25, "oxygen_bond_angstrom": 2.209, "share_of_its_oxygens_on_Si": 0.31, "share_of_its_oxygens_on_Hf": 0.73}}, "Si_O_Si_bridges": 42, "oxygens_on_one_Si": 12, "O_O_bonds": 0}, "structure_from_the_learned_potentials": {"cell_angstrom": [10.5, 10.5, 29.0], "elements": "O O O Si O O Si Si O O O O O O Si O O Si Si O O O Si O O Si Si Si Si O O O Si Si O O O O O O O O O Si O Si O O O O O O Si Si Si O Si O Si O Si O O Si O Si Si O O O O O O O Hf Hf O O O Hf O O O Hf O Hf Hf O O O O Hf O Hf O O Hf O Hf O Hf O O Hf O Hf O O O O O O Hf O O O O Hf Hf Hf O O O O O Hf O Hf O O O Hf Hf Hf O O Hf O Hf O O O O O Tm O Tm O O O Tm Tm In O In O Tm O O O O O Tm O", "tags": "01010100010011000111100111110000001010000111001100110011100000001111001121211112211112222111111121111222212212222111221122211112121121122122112111111111111111111111", "positions_angstrom": [[1.491, 1.993, 8.713], [9.329, 7.162, 12.206], [9.067, 2.102, 5.207], [6.698, 8.759, 10.395], [9.126, 8.83, 7.365], [3.99, 4.898, 17.912], [10.117, 4.784, 8.089], [3.852, 3.66, 6.376], [1.049, 8.034, 7.431], [7.41, 7.391, 10.019], [8.272, 7.332, 5.364], [5.706, 0.946, 7.934], [7.091, 2.015, 9.812], [0.278, 10.172, 8.901], [5.2, 6.271, 6.991], [8.322, 10.027, 5.169], [3.523, 3.583, 7.936], [0.416, 1.126, 9.54], [0.068, 2.08, 12.246], [2.297, 4.161, 10.163], [1.049, 8.757, 11.928], [2.605, 4.09, 5.464], [10.39, 8.672, 8.367], [0.773, 1.106, 11.151], [1.077, 6.164, 11.454], [8.411, 2.635, 10.488], [6.087, 5.265, 13.682], [0.948, 4.697, 10.823], [1.323, 4.971, 5.838], [8.034, 4.657, 5.561], [4.728, 7.453, 5.985], [4.507, 6.543, 8.438], [7.152, 0.854, 8.685], [3.943, 8.838, 6.281], [3.265, 10.349, 11.59], [4.949, 4.838, 6.286], [8.276, 4.166, 10.607], [9.481, 3.463, 7.385], [6.614, 1.457, 5.488], [8.233, 0.871, 7.466], [0.058, 4.29, 5.099], [7.408, 10.033, 9.632], [3.369, 2.05, 13.177], [4.007, 7.97, 9.098], [1.112, 4.947, 7.466], [1.286, 8.006, 5.819], [9.576, 2.018, 9.549], [3.688, 2.065, 10.334], [4.82, 10.1, 5.854], [6.773, 6.34, 7.252], [0.427, 3.635, 11.966], [10.249, 7.817, 9.753], [9.26, 3.594, 5.768], [5.319, 1.043, 6.344], [2.797, 2.911, 9.245], [2.81, 8.017, 10.19], [3.95, 1.327, 11.794], [9.29, 6.03, 7.449], [9.034, 8.709, 5.74], [0.013, 8.662, 5.091], [8.076, 6.075, 6.368], [2.578, 8.879, 5.43], [1.52, 6.485, 5.341], [8.101, 0.973, 5.843], [6.625, 9.0, 12.025], [2.707, 8.818, 11.633], [0.158, 7.509, 11.304], [10.355, 4.857, 9.649], [3.565, 8.89, 7.86], [4.25, 2.17, 5.948], [5.188, 8.736, 9.859], [8.882, 1.93, 11.992], [6.832, 5.432, 23.203], [7.704, 2.33, 17.276], [4.12, 5.669, 23.303], [4.607, 9.401, 19.553], [6.577, 4.059, 14.678], [4.532, 1.488, 16.267], [2.527, 4.079, 20.093], [4.236, 1.766, 23.342], [8.144, 0.317, 23.345], [6.071, 0.206, 19.872], [9.621, 5.319, 17.801], [9.539, 9.16, 19.51], [5.112, 7.565, 18.938], [6.901, 7.359, 22.516], [1.338, 3.625, 21.734], [5.198, 7.382, 23.736], [10.418, 3.549, 23.322], [3.318, 9.917, 18.093], [3.551, 3.658, 15.565], [3.686, 5.612, 19.754], [6.142, 4.824, 12.153], [4.302, 9.943, 16.17], [8.127, 1.446, 20.962], [1.932, 2.048, 17.239], [9.494, 9.139, 23.138], [5.113, 10.142, 14.373], [6.563, 7.737, 17.416], [1.857, 6.318, 16.461], [7.078, 1.936, 19.17], [7.96, 8.117, 23.909], [8.247, 6.242, 21.372], [9.11, 5.168, 22.897], [5.627, 2.015, 21.909], [0.304, 10.04, 14.517], [2.65, 2.175, 22.261], [4.83, 5.456, 21.488], [10.428, 7.364, 20.133], [2.266, 5.081, 22.74], [2.915, 0.058, 23.502], [8.419, 9.072, 21.428], [6.322, 3.937, 21.754], [9.067, 9.68, 13.552], [0.701, 10.294, 19.809], [2.537, 6.975, 20.388], [10.193, 6.828, 23.382], [4.109, 8.996, 22.972], [8.743, 7.67, 14.22], [7.92, 0.259, 16.504], [4.567, 3.716, 23.817], [5.428, 0.076, 23.463], [7.955, 3.356, 22.801], [8.448, 0.072, 18.492], [6.045, 9.857, 17.302], [0.084, 6.874, 16.677], [7.232, 3.888, 20.008], [9.321, 1.861, 22.679], [4.686, 5.918, 14.103], [0.142, 0.411, 23.29], [9.177, 6.024, 15.34], [3.74, 2.896, 17.58], [6.764, 0.176, 21.837], [9.187, 5.989, 19.641], [7.263, 1.152, 14.774], [2.813, 7.409, 23.198], [1.623, 0.279, 21.769], [8.115, 7.566, 18.79], [1.23, 6.886, 21.991], [5.734, 8.83, 21.569], [0.327, 1.924, 21.26], [10.404, 5.064, 21.219], [0.772, 8.855, 22.105], [0.068, 8.599, 17.751], [5.341, 2.191, 14.412], [6.521, 5.86, 16.892], [1.259, 0.025, 17.729], [7.821, 8.614, 15.857], [5.54, 1.372, 12.229], [2.186, 10.382, 15.456], [5.224, 8.115, 13.708], [7.362, 0.364, 12.819], [2.276, 2.056, 15.024], [9.957, 0.261, 16.103], [7.654, 5.912, 11.309], [0.501, 1.582, 13.73], [7.958, 4.488, 16.416], [4.751, 7.924, 15.976], [3.424, 8.042, 12.8], [0.146, 8.104, 14.952], [5.17, 2.444, 18.838], [3.364, 9.735, 21.12], [3.817, 5.864, 16.023], [7.047, 6.656, 13.671]]}, "structure_after_r2SCAN": {"cell_angstrom": [10.5, 10.5, 29.0], "elements": "O O O Si O O Si Si O O O O O O Si O O Si Si O O O Si O O Si Si Si Si O O O Si Si O O O O O O O O O Si O Si O O O O O O Si Si Si O Si O Si O Si O O Si O Si Si O O O O O O O Hf Hf O O O Hf O O O Hf O Hf Hf O O O O Hf O Hf O O Hf O Hf O Hf O O Hf O Hf O O O O O O Hf O O O O Hf Hf Hf O O O O O Hf O Hf O O O Hf Hf Hf O O Hf O Hf O O O O O Tm O Tm O O O Tm Tm In O In O Tm O O O O O Tm O", "tags": "01010100010011000111100111110000001010000111001100110011100000001111001121211112211112222111111121111222212212222111221122211112121121122122112111111111111111111111", "positions_angstrom": [[1.491, 1.993, 8.713], [9.219, 7.059, 12.028], [9.067, 2.102, 5.207], [6.649, 8.73, 10.329], [9.126, 8.83, 7.365], [3.708, 4.852, 17.649], [10.117, 4.784, 8.089], [3.852, 3.66, 6.376], [1.049, 8.034, 7.431], [7.37, 7.411, 9.841], [8.272, 7.332, 5.364], [5.706, 0.946, 7.934], [7.073, 2.048, 9.77], [0.277, 10.164, 8.894], [5.2, 6.271, 6.991], [8.322, 10.027, 5.169], [3.523, 3.583, 7.936], [0.402, 1.129, 9.509], [-0.001, 2.103, 12.177], [2.319, 4.14, 10.181], [0.926, 8.738, 11.858], [2.605, 4.09, 5.464], [10.39, 8.672, 8.367], [0.72, 1.109, 11.118], [1.067, 6.163, 11.452], [8.403, 2.681, 10.397], [5.844, 5.146, 13.319], [0.97, 4.694, 10.823], [1.323, 4.971, 5.838], [8.034, 4.657, 5.561], [4.728, 7.453, 5.985], [4.507, 6.543, 8.438], [7.152, 0.854, 8.685], [3.943, 8.838, 6.281], [3.131, 10.287, 11.398], [4.949, 4.838, 6.286], [8.288, 4.21, 10.508], [9.481, 3.463, 7.385], [6.614, 1.457, 5.488], [8.233, 0.871, 7.466], [0.058, 4.29, 5.099], [7.373, 10.072, 9.693], [3.219, 1.952, 12.99], [3.964, 7.95, 9.088], [1.112, 4.947, 7.466], [1.286, 8.006, 5.819], [9.554, 2.009, 9.482], [3.687, 2.002, 10.211], [4.82, 10.1, 5.854], [6.773, 6.34, 7.252], [0.423, 3.642, 11.958], [10.222, 7.767, 9.691], [9.26, 3.594, 5.768], [5.319, 1.043, 6.344], [2.788, 2.912, 9.223], [2.736, 7.941, 10.135], [3.847, 1.233, 11.646], [9.29, 6.03, 7.449], [9.034, 8.709, 5.74], [0.013, 8.662, 5.091], [8.076, 6.075, 6.368], [2.578, 8.879, 5.43], [1.52, 6.485, 5.341], [8.101, 0.973, 5.843], [6.58, 8.895, 11.959], [2.582, 8.774, 11.552], [0.085, 7.448, 11.239], [10.39, 4.835, 9.638], [3.565, 8.89, 7.86], [4.25, 2.17, 5.948], [5.124, 8.742, 9.853], [8.836, 1.993, 11.895], [6.379, 5.368, 22.872], [7.329, 2.237, 16.958], [3.667, 5.605, 22.972], [4.21, 9.29, 19.284], [6.351, 3.941, 14.304], [4.187, 1.418, 16.056], [2.071, 4.057, 19.744], [3.784, 1.702, 23.011], [7.691, 0.253, 23.014], [5.652, 0.132, 19.541], [9.271, 5.215, 17.513], [9.168, 9.051, 19.218], [4.754, 7.475, 18.625], [6.448, 7.295, 22.185], [0.885, 3.561, 21.403], [4.745, 7.318, 23.405], [9.965, 3.485, 22.991], [2.963, 9.833, 17.823], [3.302, 3.618, 15.336], [3.241, 5.593, 19.436], [5.871, 4.767, 11.769], [3.983, 9.881, 15.934], [7.687, 1.384, 20.644], [1.588, 1.99, 16.982], [9.041, 9.075, 22.807], [4.856, 10.114, 14.19], [6.201, 7.654, 17.112], [1.589, 6.211, 16.265], [6.69, 1.858, 18.85], [7.507, 8.053, 23.578], [7.794, 6.178, 21.041], [8.657, 5.105, 22.566], [5.174, 1.952, 21.578], [0.117, 9.92, 14.264], [2.198, 2.112, 21.93], [4.377, 5.392, 21.157], [9.996, 7.238, 19.849], [1.813, 5.018, 22.409], [2.462, -0.006, 23.171], [7.966, 9.009, 21.096], [5.869, 3.874, 21.424], [8.944, 9.59, 13.238], [0.314, 10.222, 19.509], [2.122, 6.983, 20.072], [9.74, 6.765, 23.051], [3.656, 8.932, 22.641], [8.524, 7.59, 13.956], [7.636, 0.141, 16.224], [4.114, 3.652, 23.486], [4.975, 0.013, 23.132], [7.502, 3.292, 22.47], [8.144, 0.007, 18.199], [5.781, 9.781, 17.007], [-0.193, 6.76, 16.442], [6.845, 3.822, 19.7], [8.868, 1.797, 22.348], [4.504, 5.857, 13.818], [-0.311, 0.347, 22.959], [8.928, 5.939, 15.066], [3.378, 2.874, 17.346], [6.311, 0.112, 21.506], [8.741, 5.868, 19.33], [7.116, 1.057, 14.48], [2.36, 7.345, 22.867], [1.17, 0.216, 21.438], [7.754, 7.494, 18.459], [0.777, 6.822, 21.66], [5.282, 8.766, 21.238], [-0.132, 1.869, 20.925], [9.936, 4.965, 20.887], [0.319, 8.791, 21.774], [-0.274, 8.495, 17.491], [5.163, 2.022, 14.225], [6.202, 5.784, 16.524], [0.898, -0.049, 17.45], [7.453, 8.521, 15.471], [5.423, 1.25, 12.068], [1.943, 10.282, 15.218], [5.122, 8.066, 13.577], [7.333, 0.357, 12.521], [2.078, 1.983, 14.816], [9.689, 0.114, 15.829], [7.47, 5.901, 11.123], [0.312, 1.556, 13.657], [7.671, 4.402, 16.077], [4.466, 7.859, 15.734], [3.272, 8.04, 12.752], [-0.104, 8.003, 14.746], [4.784, 2.396, 18.598], [2.933, 9.696, 20.802], [3.571, 5.78, 15.736], [6.884, 6.49, 13.331]]}, "notes_on_the_results": {"known_limit": "Where our DFT code holds a lanthanide's 4f shell in the core, it uses pslibrary's PAW files with an added f projector. That projector was set by agreement with VASP, so a repeat in VASP isn't wholly independent. "}, "run_times": ["melt and quench of 2 cells with the learned potential PET-MAD, 64 runs (164 atoms): 2,062 to 6,628 s each on 4 vCPUs (AMD EPYC, Intel Xeon).", "r²SCAN relaxation in our DFT code, 128 runs (164 atoms): 166 to 1,168 s each on 16 vCPUs (AMD EPYC, Intel Xeon).", "HSE06 single point in our DFT code, 4 runs (164 atoms): 522 to 1,091 s each on 16 vCPUs (AMD EPYC, Intel Xeon)."]}